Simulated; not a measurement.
{"formula": "Sr3Ga3Si", "space_group": "C2/m", "property": "optical response and colour of a metal", "method": {"name": "r²SCAN", "program": "dft", "known_error": "In our tests on 21 metals, its reflectance near 633 nm missed the measured one by 4 percentage points in the median, but by 19 to 28 in copper, TiN and AuAl₂, and in an earlier test by 38 in VN."}, "notes": ["The spectrum is that of independent particles, without local fields or spin–orbit coupling. The free electrons' damping isn't calculated, but taken as 0.1 eV. The transitions between bands are smeared by 0.1 eV, and their lifetimes, which would smooth peaks and dips, are left out.", "A reflectance is a flat surface's at normal incidence, and the colour is that of its mirror reflection in daylight. They and ε are means over polarisations. The film is free-standing and has that mean ε, and the sunlight is AM1.5G. The sphere is far smaller than the wavelength, and a value for a range is a mean over photon energy. The dip is the lowest clear local minimum from 390 to 750 nm, and its place is only rough.", "The lowest plasmon is taken as the first energy at which ε₁ rises through zero with an ε₂ under 2, or under 5 if that zero is sharp. The strongest peak of energy loss can lie far higher. Over 8 eV ε₁ often grazes zero, so the plasmon can be many eV wide, and another zero could have counted. Its energy hasn't been tested against measurement."], "structure": {"cell": {"a": 12.151, "b": 4.339, "c": 15.331, "beta": 109.35}, "sites": [["Sr", "4i", 0.0159, 0, 0.3899], ["Sr", "4i", 0.1103, 0, 0.9225], ["Sr", "4i", 0.2401, 0, 0.2345], ["Ga", "4i", 0.3239, 0, 0.4592], ["Ga", "4i", 0.4014, 0, 0.9215], ["Ga", "4i", 0.4685, 0, 0.7661], ["Si", "4i", 0.2846, 0, 0.6164]], "relaxed_in": "r²SCAN", "starting_structure": "a calculated one from the Alexandria database"}, "values": {"unscreened_plasma_energy_of_free_electrons_eV": 2.59, "least_unscreened_plasma_energy_over_polarisations_eV": 1.21, "polarisation_of_plasmon_and_onset": "in the direction in which the crystal conducts best", "lowest_plasmon_eV": 11.67, "interband_onset_eV": null, "reflectance_percent": {"450 nm": 46, "550 nm": 48, "633 nm": 48, "650 nm": 50}, "permittivity_at_633_nm": {"ε1": 1.7, "ε2": 15}, "dip_in_reflectance": {"wavelength_nm": 470, "reflectance_percent": 45}, "interband_ε2": {"0.5 eV": 30, "0.75 eV": 20, "1 eV": 17, "1.25 eV": 18, "1.5 eV": 19, "2 eV": 15, "3 eV": 13, "5 eV": 5.1}, "colour_CIELAB": {"L*": 75, "a*": 0, "b*": 1, "C*": 1}, "sunlight_absorbed_by_an_opaque_piece_percent": 49, "daylight_through_a_10_nm_film_percent": 28, "width_of_hyperbolic_range_eV": 0.0, "absorption_of_a_small_sphere_in_water_um2_per_um3": {"400 to 700 nm": 17, "700 to 1350 nm": 6.2}, "mean_interband_ε2_from_800_to_2500_nm": 20}, "ground_state": {"method": "r²SCAN", "program": "dft", "energy_above_hull_meV_per_atom": 104, "magnetic_order": "none"}, "notes_on_the_results": {"notes": ["The free electrons' plasma energy is 2.59 eV (4.0 along b, 1.6 nearly perpendicular to the bc plane and 1.2 at 4° from c). The plasmon is given for light polarised in the direction in which the crystal conducts best. That polarisation's ε₁ first rises through zero at 2.36 eV, but with an ε₂ of 9.2 that is too damped to count as a plasmon. The lowest zero that is sharp, or has little loss, is the plasmon at 11.67 eV.", "For light polarised in the direction in which the crystal conducts best, the ε₂ of the transitions between bands is already over 1 at 0.3 eV, the lowest energy that is looked at, so no onset is given. A clear window, in which it stays under 1 just above the plasmon, is looked for only where the plasmon lies under 5 eV.", "At 633 nm, by axis, ε is −1.8 + 12i along b, 1.2 + 18i at 26° from c and 5.5 + 17i at 46° from a. Depending on the polarisation, the reflectance runs from 46 to 51%, a contrast of 5 points.", "The absorption of a small sphere of it in water has no strong, clear peak between 0.5 and 5 eV, but rises to 101 μm² per μm³ by 5 eV. The sphere's plasmon needs ε₁ near −3.5 and a small ε₂.", "From 0.3 eV, the lowest energy that is looked at, to 3.32 eV, ε₁ is negative for one polarisation and positive for another, and that is the widest of several such stretches. But to count as hyperbolic it has to be larger in size than ε₂ in both, and no such range is 0.05 eV wide. Within that stretch it comes nearest at 0.94 eV, where ε is −16 + 16i along b and 11 + 13i at 12° from a."]}, "run_times": {"this_property": ["r²SCAN single point with independent-particle optics (14 atoms, 180 k-points, 209 bands, k·p interpolation between the k-points): 72 s on 16 vCPUs (AMD EPYC)."]}}